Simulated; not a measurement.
{"series": "Permittivity and gap: rock-salt MgO with 4 Be for Mg in 16 formula units, with its cations in a quasi-random order, as a (hkl) film clamped to the lattice of NbN", "what_changes": "the film's plane", "about": "These values are gathered from the members' own records, and the series may have further members that aren't given here. A pair of members is compared in the methods that have both. The methods disagree on it if two put it in opposite orders, each by more than any stated margin, and it's otherwise too close to tell if one is within that margin. Signs are counted likewise. A percentage is null where the mean size is within the margin. Agreement between methods doesn't show that they're right.", "quantities": [{"quantity": "1000 over the static permittivity normal to the film", "methods_and_checks": ["DFT in VASP at 0 K, in small ordered cells, from structures that the learned potential PET-MAD proposed. Each functional has its own relaxations. Of the checks against measurements that bear on such cells, r²SCAN+rVV10 passed 2 and missed 2, as the members' records say. It missed the check of changes with doping and alloying. A doped cell is one arrangement in one shape of cell, either of which can decide the sign of a change. Measured films of about Mg₁₃Be₃O₁₆ have a permittivity of 18 (Lee and others), nearly twice MgO's, which this method misses: r²SCAN+rVV10 gives about 9.6, against MgO's 9.5."], "members": [{"member": "(001)", "note": "As the cell repeats, its added Be atoms form endless rows of sites under 4 Å apart. By formal charges, its ions' shifts give a polarisation in µC/cm² of 5.9 in r²SCAN+rVV10, 4.5 in PBEsol and 4.8 in the LDA. Since the film keeps the shear of its dopants' order, lengths in its plane differ by up to 1.5% in r²SCAN+rVV10 from those of an unsheared film on that electrode, whose permittivity could differ by tens of percent. Its own record lists a doubt.", "r²SCAN+rVV10": 126.8, "PBEsol": 119.2, "LDA": 127.1}, {"member": "(111)", "note": "As the cell repeats, its added Be atoms form endless rows of sites under 4 Å apart. By formal charges, its ions' shifts give a polarisation in µC/cm² of 33.9 in r²SCAN+rVV10, 26 in PBEsol and 26.8 in the LDA. Since the film keeps the shear of its dopants' order, lengths in its plane differ by up to 2.3% in r²SCAN+rVV10 from those of an unsheared film on that electrode, whose permittivity could differ by tens of percent. Its own record lists a doubt.", "r²SCAN+rVV10": 88.4, "PBEsol": 72.6, "LDA": 80.6}], "agreement": {"margin": 0.9, "all methods": {"on_each_member's_sign": {"agree": 2, "disagree": 0}, "on_each_pair's_order": {"agree": 1, "disagree": 0}}, "PBEsol against r²SCAN+rVV10": {"on_each_member's_sign": {"agree": 2, "disagree": 0}, "on_each_pair's_order": {"agree": 1, "disagree": 0}, "mean_difference": -11.7, "mean_absolute_difference_as_percent_of_the_mean_size": 10.9, "mean_absolute_difference_in_changes_between_members_as_percent_of_their_mean_size": 21.4}, "LDA against r²SCAN+rVV10": {"on_each_member's_sign": {"agree": 2, "disagree": 0}, "on_each_pair's_order": {"agree": 1, "disagree": 0}, "mean_difference": -3.75, "mean_absolute_difference_as_percent_of_the_mean_size": 3.8, "mean_absolute_difference_in_changes_between_members_as_percent_of_their_mean_size": 21.1}}}, {"quantity": "1000 over the mean static permittivity", "methods_and_checks": ["DFT in VASP at 0 K, in small ordered cells, from structures that the learned potential PET-MAD proposed. Each functional has its own relaxations. Of the checks against measurements that bear on such cells, r²SCAN+rVV10 passed 2 and missed 2, as the members' records say. It missed the check of changes with doping and alloying. A doped cell is one arrangement in one shape of cell, either of which can decide the sign of a change. Measured films of about Mg₁₃Be₃O₁₆ have a permittivity of 18 (Lee and others), nearly twice MgO's, which this method misses: r²SCAN+rVV10 gives about 9.6, against MgO's 9.5."], "members": [{"member": "(001)", "note": "As the cell repeats, its added Be atoms form endless rows of sites under 4 Å apart. By formal charges, its ions' shifts give a polarisation in µC/cm² of 5.9 in r²SCAN+rVV10, 4.5 in PBEsol and 4.8 in the LDA. Since the film keeps the shear of its dopants' order, lengths in its plane differ by up to 1.5% in r²SCAN+rVV10 from those of an unsheared film on that electrode, whose permittivity could differ by tens of percent. Its own record lists a doubt.", "r²SCAN+rVV10": 79.7, "PBEsol": 81.2, "LDA": 82.5}, {"member": "(111)", "note": "As the cell repeats, its added Be atoms form endless rows of sites under 4 Å apart. By formal charges, its ions' shifts give a polarisation in µC/cm² of 33.9 in r²SCAN+rVV10, 26 in PBEsol and 26.8 in the LDA. Since the film keeps the shear of its dopants' order, lengths in its plane differ by up to 2.3% in r²SCAN+rVV10 from those of an unsheared film on that electrode, whose permittivity could differ by tens of percent. Its own record lists a doubt.", "r²SCAN+rVV10": 92.7, "PBEsol": 77.4, "LDA": 82.3}], "agreement": {"margin": 0.7, "all methods": {"on_each_member's_sign": {"agree": 2, "disagree": 0}, "on_each_pair's_order": {"agree": 0, "disagree": 1}}, "PBEsol against r²SCAN+rVV10": {"on_each_member's_sign": {"agree": 2, "disagree": 0}, "on_each_pair's_order": {"agree": 0, "disagree": 1}, "mean_difference": -6.9, "mean_absolute_difference_as_percent_of_the_mean_size": 9.7, "mean_absolute_difference_in_changes_between_members_as_percent_of_their_mean_size": 129.2}, "LDA against r²SCAN+rVV10": {"on_each_member's_sign": {"agree": 2, "disagree": 0}, "on_each_pair's_order": {"agree": 0, "disagree": 0, "too_close_to_tell": 1}, "mean_difference": -3.8, "mean_absolute_difference_as_percent_of_the_mean_size": 7.7, "mean_absolute_difference_in_changes_between_members_as_percent_of_their_mean_size": 101.5}}}, {"quantity": "the permittivity between fields of ±1 MV/cm normal to the film", "methods_and_checks": ["DFT in VASP at 0 K, in small ordered cells, from structures that the learned potential PET-MAD proposed. Each functional has its own relaxations. For such cells it has no check against measurements. A doped cell is one arrangement in one shape of cell, either of which can decide the sign of a change."], "members": [{"member": "(001)", "note": "As the cell repeats, its added Be atoms form endless rows of sites under 4 Å apart. Since the film keeps the shear of its dopants' order, lengths in its plane differ by up to 1.5% in r²SCAN+rVV10 from those of an unsheared film on that electrode, whose permittivity could differ by tens of percent. Its own record lists a doubt.", "r²SCAN+rVV10": 7.9, "PBEsol": 8.41, "LDA": 7.88}, {"member": "(111)", "note": "As the cell repeats, its added Be atoms form endless rows of sites under 4 Å apart. Since the film keeps the shear of its dopants' order, lengths in its plane differ by up to 2.3% in r²SCAN+rVV10 from those of an unsheared film on that electrode, whose permittivity could differ by tens of percent. Its own record lists a doubt.", "r²SCAN+rVV10": 11.4, "PBEsol": 13.8, "LDA": 12.4}], "agreement": {"margin": 0.3, "all methods": {"on_each_member's_sign": {"agree": 2, "disagree": 0}, "on_each_pair's_order": {"agree": 1, "disagree": 0}}, "PBEsol against r²SCAN+rVV10": {"on_each_member's_sign": {"agree": 2, "disagree": 0}, "on_each_pair's_order": {"agree": 1, "disagree": 0}, "mean_difference": 1.46, "mean_absolute_difference_as_percent_of_the_mean_size": 15.1, "mean_absolute_difference_in_changes_between_members_as_percent_of_their_mean_size": 54.0}, "LDA against r²SCAN+rVV10": {"on_each_member's_sign": {"agree": 2, "disagree": 0}, "on_each_pair's_order": {"agree": 1, "disagree": 0}, "mean_difference": 0.49, "mean_absolute_difference_as_percent_of_the_mean_size": 5.3, "mean_absolute_difference_in_changes_between_members_as_percent_of_their_mean_size": 29.1}}}, {"quantity": "the gap, in eV", "methods_and_checks": ["DFT in VASP at 0 K, in small ordered cells, from structures that the learned potential PET-MAD proposed. Each functional has its own relaxations, but for the hybrids and any G₀W₀, which are on the r²SCAN+rVV10 structures. Of the checks against measurements that bear on such cells, HSE06 passed 1 and missed none, as the members' records say. A doped cell is one arrangement in one shape of cell, either of which can decide the sign of a change."], "members": [{"member": "(001)", "note": "As the cell repeats, its added Be atoms form endless rows of sites under 4 Å apart. Since the film keeps the shear of its dopants' order, lengths in its plane differ by up to 1.5% in r²SCAN+rVV10 from those of an unsheared film on that electrode, whose permittivity could differ by tens of percent. Its own record lists a doubt.", "r²SCAN+rVV10": 4.75, "PBEsol": 3.89, "LDA": 4.13, "HSE06": 5.73, "dielectric-dependent hybrid": 7.15}, {"member": "(111)", "note": "As the cell repeats, its added Be atoms form endless rows of sites under 4 Å apart. Since the film keeps the shear of its dopants' order, lengths in its plane differ by up to 2.3% in r²SCAN+rVV10 from those of an unsheared film on that electrode, whose permittivity could differ by tens of percent. Its own record lists a doubt.", "r²SCAN+rVV10": 4.36, "PBEsol": 3.52, "LDA": 3.7, "HSE06": 5.39, "dielectric-dependent hybrid": 6.88}], "agreement": {"margin": 0.02, "all methods": {"on_each_member's_sign": {"agree": 2, "disagree": 0}, "on_each_pair's_order": {"agree": 1, "disagree": 0}}, "PBEsol against r²SCAN+rVV10": {"on_each_member's_sign": {"agree": 2, "disagree": 0}, "on_each_pair's_order": {"agree": 1, "disagree": 0}, "mean_difference": -0.85, "mean_absolute_difference_as_percent_of_the_mean_size": 18.7, "mean_absolute_difference_in_changes_between_members_as_percent_of_their_mean_size": 5.1}, "LDA against r²SCAN+rVV10": {"on_each_member's_sign": {"agree": 2, "disagree": 0}, "on_each_pair's_order": {"agree": 1, "disagree": 0}, "mean_difference": -0.64, "mean_absolute_difference_as_percent_of_the_mean_size": 14.1, "mean_absolute_difference_in_changes_between_members_as_percent_of_their_mean_size": 10.3}, "HSE06 against r²SCAN+rVV10": {"on_each_member's_sign": {"agree": 2, "disagree": 0}, "on_each_pair's_order": {"agree": 1, "disagree": 0}, "mean_difference": 1.0, "mean_absolute_difference_as_percent_of_the_mean_size": 22.1, "mean_absolute_difference_in_changes_between_members_as_percent_of_their_mean_size": 12.8}, "dielectric-dependent hybrid against r²SCAN+rVV10": {"on_each_member's_sign": {"agree": 2, "disagree": 0}, "on_each_pair's_order": {"agree": 1, "disagree": 0}, "mean_difference": 2.46, "mean_absolute_difference_as_percent_of_the_mean_size": 54.0, "mean_absolute_difference_in_changes_between_members_as_percent_of_their_mean_size": 30.8}}}]}